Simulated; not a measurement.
{"formula": "CsGeI3", "space_group": "R3m", "property": "Pockels effect", "method": {"name": "r²SCAN perturbation theory for χ⁽²⁾, the Raman tensors and the Born charges, and r²SCAN+rVV10 finite displacements for the vibrations at Γ, in a clamped cell at 0 K and at low optical frequency", "program": "The DFT code, with our own scripts for combining those by Veithen, Gonze and Ghosez's formula", "known_error": "In our tests on three crystals whose gaps in r²SCAN are under 1.5 eV, CdSe's r was 0.9 times the measured one, GaAs's 1.4 times, and CuCl's had the wrong sign."}, "notes": ["r is in Voigt's notation, with x along a and z along c. Symmetry gives the entries that aren't listed, and all change sign in the inverted crystal.", "Each largest value is over all polarisations of the light and directions of the field. The field's sense, which isn't given, is the one that makes r positive, and its parts' signs follow that.", "A field E changes the refractive index n by −n³rE/2.", "A direction in square brackets is a lattice vector's.", "The values leave out spin–orbit coupling."], "caution": "The crystal's structure or ground state is in some doubt; see the notes after the results.", "values": {"largest_r_pm_per_V": 65.4, "largest_n3r_pm_per_V": 1163, "largest_n3r_over_the_permittivity_along_the_field_pm_per_V": 66.4, "of_the_largest_r": {"light_polarised": "along [1 −1 −1]", "field": "at θ = 69° from z and φ = 150° from x", "electrons_part_pm_per_V": 13.3, "ions_part_pm_per_V": 52.2, "clamped_permittivity_along_the_field": 17.8, "vibrations_that_give_most": [{"frequency_cm-1": 111, "part_pm_per_V": 45.9, "kinetic_energy": "59% on Ge and 41% on I"}, {"frequency_cm-1": 134, "part_pm_per_V": 6.27, "kinetic_energy": "62% on Ge and 38% on I"}]}, "of_the_largest_n3r_over_the_permittivity": {"light_polarised": "along [1 −1 −1]", "field": "at θ = 57° from z and φ = 150° from x", "refractive_index": 2.61, "r_pm_per_V": 64.2, "electrons_part_pm_per_V": 13.4, "ions_part_pm_per_V": 50.8, "clamped_permittivity_along_the_field": 17.2, "vibrations_that_give_most": [{"frequency_cm-1": 111, "part_pm_per_V": 41.5, "kinetic_energy": "59% on Ge and 41% on I"}, {"frequency_cm-1": 134, "part_pm_per_V": 9.35, "kinetic_energy": "62% on Ge and 38% on I"}]}, "r_pm_per_V": {"r51": -44.7, "r22": 28.4, "r13": -24.0, "r33": -23.0}, "electrons_parts_pm_per_V": {"r51": -8.28, "r22": 5.77, "r13": -8.14, "r33": -3.77}, "ions_parts_pm_per_V": {"r51": -36.4, "r22": 22.6, "r13": -15.8, "r33": -19.2}, "refractive_indices_for_light_polarised": {"across c": 2.617, "along c": 2.596}}, "structure": {"cell": {"a": 8.323, "c": 10.508}, "sites": [["Cs", "3a", 0, 0, 0], ["Ge", "3a", 0, 0, 0.4681], ["I", "9b", 0.1657, 0.8343, 0.3367]], "relaxed_in": "r²SCAN+rVV10", "starting_structure": "a measured one from the Crystallography Open Database"}, "ground_state": {"method": "r²SCAN+rVV10", "program": "dft", "energy_above_hull_meV_per_atom": 0, "magnetic_order": "none"}, "notes_on_the_results": {"notes": ["The electrons' response keeps r²SCAN's own gap, which is about 0.8 eV on its k-mesh, though a mesh can miss the band edges. The cell is clamped, as above its acoustic resonances, so the part that a piezoelectric strain adds is left out.", "The product n³r is largest for about the same light and field as r.", "The remaining notes are on the crystal's structure and ground state.", "At its size, the gap in r²SCAN+rVV10 is typically 20 to 40% too narrow, by our tests, and can be under half the real one."]}, "run_times": {"this_property": ["r²SCAN DFPT Raman tensors and χ⁽²⁾ with their ground state (5 atoms, 4×4×4 k-mesh, 7×7×7 k-mesh for the density and further k-points of its own for the field's response): 7.7 min on 16 vCPUs (AMD EPYC).", "r²SCAN+rVV10 finite-difference Γ-point phonons with their ground state (5 atoms, 108 k-points): 28 s on 16 vCPUs (AMD EPYC).", "r²SCAN DFPT permittivity and Born charges with their ground state (5 atoms, 108 k-points, 256-point k-mesh for the density and further k-points of its own for the field's response): 2.4 min on 4 vCPUs (AMD EPYC).", "Together these used 2.3 vCPU-hours."]}}